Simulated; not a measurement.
{"formula": "GaSe2", "space_group": "P1", "property": "point defect", "of": {"defect": "F on Se's site", "site": ["Se", "1a", 0.4014, 0.4863, 0.4292]}, "method": {"name": "HSE06 supercell at one k-point, with the atoms held where r²SCAN+rVV10 left them after a search in PBEsol, and corrected for its size", "program": "VASP 6.6.1, with our DFT code for the band gap and the permittivities, and pydefect 0.10.1 for the correction"}, "notes": ["Charges from +1 to −1 were calculated, in a supercell of 48 atoms whose images lie 10.6 Å apart. There, at one mean-value k-point, away from Γ, VASP relaxed twelve defect structures with PBEsol, and then, with r²SCAN+rVV10, the best at each charge that the defect held. A relaxation stops, often at its first step in the second functional, once it is predicted to gain under 4 meV more in the first or 8 meV in the second, and that gain is counted. One that runs out of steps may have up to 50 meV left. The size correction (after Kumagai and Oba) uses a static permittivity of 8.3 to 17.6 by axis. Of three sites it is on the one that is lowest at a charge of +1, by 0.05 and 0.34 eV in PBEsol. Its other charges were started only there, and on another site its levels may differ. Of the four sites that Se has, only three were calculated.", "Only the nearest neighbours are listed, so longer bonds may be left out."], "caution": "Some of these results are doubtful; see the notes after them.", "structure": {"cell": {"a": 3.849, "b": 6.041, "c": 6.901, "alpha": 69.54, "beta": 87.06, "gamma": 81.91}, "sites": [["Ga", "1a", 0, 0, 0], ["Ga", "1a", 0.324, 0.582, 0.739], ["Se", "1a", 0.1234, 0.9949, 0.6667], ["Se", "1a", 0.4014, 0.4863, 0.4292], ["Se", "1a", 0.4973, 0.8919, 0.2387], ["Se", "1a", 0.8427, 0.4184, 0.9709]], "relaxed_in": "r²SCAN+rVV10", "starting_structure": "a calculated one from the Alexandria database"}, "values": {"host_band_gap_eV": 1.6, "stable_charges": null, "transition_levels": [{"charges": "0/-1", "above_valence_band_eV": null, "below_conduction_band_eV": null}]}, "ground_state": {"method": "r²SCAN+rVV10", "program": "our DFT code", "energy_above_hull_meV_per_atom": 82, "magnetic_order": "none"}, "notes_on_the_results": {"notes": ["VASP then ran HSE06 on two of the defect's structures and on the perfect cell, with the atoms held. Those are the states that were stable in r²SCAN or might become so, and the hybrid hasn't tested any other charge. The valence-band top is the perfect cell's highest level, moved by r²SCAN's step from its k-point to the true top, and the gap of 1.6 eV is HSE06's by our DFT code.", "As the Fermi level rises through the gap, the defect's charge seems to go from 0 to −1. (0/−1) isn't settled, and came out shallow: no deeper state of its hole was found, and a hydrogen-like model with a calculated band mass of 1.4 free-electron masses binds it by roughly 0.14 eV. No positive state was found to be stable in the gap.", "Counting from the valence-band top, the study from r²SCAN+rVV10's energies, in the same gap, has (0/−1) shallow, about 0.14 eV from the valence-band top by a hydrogen-like model. Not all of that study's levels are settled.", "At a charge of −1, it has 1 Ga at 1.78 Å, where Se had 1 Ga at 2.40 Å and 1 Se at 2.41 Å (of which 1 Se is now 2.82 Å away), and lies 1.0 Å off the site.", "In HSE06 some of the charge is in a band at a charge of 0, so that state is left out.", "These further numbers aren't settled. A state at a charge of 0 isn't counted, since some of the charge is in a band. If it is counted, then by HSE06's own states, at 0 and −1, (0/−1) lies 0.19 eV above the valence-band top. The energy of so spread a hole depends on the cell. At its one k-point, the perfect crystal's highest filled level lies 0.12 eV below the valence-band top, and the hole gains up to 0.11 eV by exchange with itself.", "The study in r²SCAN has this doubt. By a count of its electrons it could be a donor, but no run at a positive charge gave a state that is counted. r²SCAN's valence band lies above HSE06's, and may cover a donor level. So any level near that band may be wrong, and a positive charge may be stable.", "The remaining notes are on the crystal's structure and ground state.", "At its size, the gap in r²SCAN+rVV10 is typically 20 to 40% too narrow, by our tests, and can be under half the real one."], "on_the_method": {"known_error": "Twenty donors' levels were 0.13 eV from measured ones on average, but the eight deeper than 0.1 eV were 0.3 off and the worst 1.2."}}, "run_times": {"this_property": ["Our DFT code, r²SCAN single point, 2 runs (6 atoms): 13 s (72 k-points) and 30 s (280 k-points) on 4 vCPUs (AMD EPYC).", "Our DFT code, r²SCAN single point with band energies, 3 runs (6 atoms, 72 k-points): from 17 s (bands at 75 k-points) to 27 s (bands at 216 k-points) on 4 vCPUs (AMD EPYC), summing to 66 s.", "Our DFT code, HSE06 single point with band energies (6 atoms, 112 k-points, bands at 4 k-points): 2.2 min on 16 vCPUs (AMD EPYC).", "Our DFT code, r²SCAN single point with band energies (6 atoms, 144 k-points, bands at 4 k-points): 24 s on 4 vCPUs (Intel Xeon).", "Our DFT code, r²SCAN DFPT Γ-point phonons, permittivity and Born charges with their ground state (6 atoms, 160 k-points, 576-point k-mesh for the density and further k-points of its own for the field's response): 1.9 min on 16 vCPUs (AMD EPYC).", "pydefect, finite-size charge corrections, 12 runs: 2 s each on 4 vCPUs, summing to 24 s.", "Its runs, timed or not, include those on the perfect crystal, and the semilocal search for the defect's structures."]}}